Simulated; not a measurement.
{"formula": "Ba3FeS5", "space_group": "Pnma", "property": "lattice thermal conductivity", "of": {"temperature_K": 300}, "method": {"name": "the phonons' Boltzmann equation with three-phonon, four-phonon and isotope scattering but none by electrons or spins, and wave-like tunnelling between branches, on forces from r²SCAN+rVV10", "program": "The DFT code, phono3py 4.13 and FourPhonon 1.3, with our own scripts for the force constants", "known_error": "In our test on six metals, against the lattice's part in published calculations that have the electrons' scattering, three came within 15% and three were about 2 to 4 times too high, and four carbides and nitrides that we checked for their high values were 4 to 9 times too high."}, "notes": ["The crystal is taken as perfectly ordered, and any mixing of its elements on one kind of site, as in a solid solution, would usually lower the conductivity, and greatly if their masses differ widely.", "The conductivity is a mean over directions, for the perfect lattice as it is at 0 K, whether or not that survives to this temperature.", "The force constants were fitted to the forces in 40 randomly displaced supercells, without the long-range forces of Born charges, which need a gap.", "The forces are those of the ferromagnetic state that was calculated, at 0 K. Heat that the spins carry is left out, and so is their scattering of phonons. That scattering would lower the lattice's part, above all where the spins are disordered.", "The strongest bonds set the cubic forces' share, which says little of a loosely held atom.", "The carriers' medians are weighted by the heat that each mode carries, and that of the free path needn't be the product of the other two. These medians follow whichever modes still carry the heat, so more scattering can raise them.", "Branches are counted from the lowest at each wavevector.", "The phonons' mesh has 125 wavevectors, and a listed mode's share of the heat is that of all its equivalent wavevectors together. The modes nearest Γ also stand for the longer waves that the mesh misses, so their shares, and those of the lowest frequencies, depend on the mesh.", "Tunnelling between branches is in the conductivity, and is left out of the shares of the heat and of the medians.", "The grains' walls are taken to scatter every phonon. The values by axis within one grain have the bulk crystal's tunnelling.", "An element's sites are numbered in the order in which the structure lists them.", "The heat capacity and the diffusivity too are the vibrations' alone.", "The supercells' electrons are smeared by 0.2 eV, which weakens any anomaly that comes from the Fermi surface.", "Wavevectors q are in the reciprocal axes of the conventional cell.", "The remaining notes are on the crystal's structure and ground state.", "Without a U, r²SCAN+rVV10 can turn an insulating sulfide or selenide with moments into a metal, as r²SCAN did GaV₄S₈ in our tests, though most such metals had no gap in HSE06 either.", "r²SCAN+rVV10 can give a metal moments that are too large, or that the real one lacks, and can choose the wrong order."], "caution": "Some of these results are doubtful; see the notes after them.", "values": {"conductivity_W_per_m_K": 0.6, "conductivity_by_axis_W_per_m_K": {"a": 0.56, "b": 0.75, "c": 0.5}, "isotopically_pure_conductivity_W_per_m_K": 0.61, "conductivity_in_100_nm_grains_W_per_m_K": 0.54, "conductivity_by_axis_within_one_100_nm_grain_W_per_m_K": {"a": 0.5, "b": 0.66, "c": 0.47}, "frequency_below_which_heat_is_carried_in_100_nm_grains_cm-1": {"50%": 37, "90%": 159}, "percent_of_heat_by_the_lowest_three_branches_in_100_nm_grains": 57, "lattice_thermal_diffusivity_mm2_per_s": 0.41, "isochoric_heat_capacity_MJ_per_m3_K": 1.46, "heat_carriers": {"median_free_path_nm": 8.7, "median_speed_km_per_s": 2.0, "median_lifetime_ps": 3.8, "percent_of_heat_capacity_that_carries_half_the_heat": 0.58}, "frequency_below_which_heat_is_carried_cm-1": {"50%": 32, "90%": 139}, "percent_of_heat_by_frequency_cm-1": {"0 to 50": 72, "50 to 100": 15, "100 to 150": 3, "150 to 200": 3, "200 to 250": 0, "250 to 300": 0, "300 to 350": 3, "over 350": 3}, "percent_of_heat_by_branch": {"1": 12, "2": 28, "3": 23, "4": 6, "5": 3, "6": 1, "7 to 108": 27}, "modes_that_carry_the_most_heat": [{"branch": 3, "at": "q = (0, 1/5, 0)", "equivalent_wavevectors": 2, "frequency_cm-1": 31, "speed_km_per_s": 4.2, "lifetime_ps": 10, "percent_of_heat": 5.7}, {"branch": 3, "at": "q = (1/5, 1/5, 0)", "equivalent_wavevectors": 4, "frequency_cm-1": 38, "speed_km_per_s": 3.3, "lifetime_ps": 8.4, "percent_of_heat": 4.5}, {"branch": 3, "at": "q = (1/5, 0, 0)", "equivalent_wavevectors": 2, "frequency_cm-1": 22, "speed_km_per_s": 3.8, "lifetime_ps": 13, "percent_of_heat": 4.5}, {"branch": 2, "at": "q = (0, 1/5, 1/5)", "equivalent_wavevectors": 4, "frequency_cm-1": 23, "speed_km_per_s": 2.0, "lifetime_ps": 16, "percent_of_heat": 3.8}, {"branch": 2, "at": "q = (0, 1/5, 0)", "equivalent_wavevectors": 2, "frequency_cm-1": 16, "speed_km_per_s": 2.3, "lifetime_ps": 23, "percent_of_heat": 3.8}, {"branch": 2, "at": "q = (1/5, 0, 1/5)", "equivalent_wavevectors": 4, "frequency_cm-1": 20, "speed_km_per_s": 2.2, "lifetime_ps": 12, "percent_of_heat": 3.1}, {"branch": 2, "at": "q = (1/5, 0, 0)", "equivalent_wavevectors": 2, "frequency_cm-1": 13, "speed_km_per_s": 2.2, "lifetime_ps": 26, "percent_of_heat": 3.1}, {"branch": 2, "at": "q = (1/5, 1/5, 1/5)", "equivalent_wavevectors": 8, "frequency_cm-1": 25, "speed_km_per_s": 1.9, "lifetime_ps": 7.7, "percent_of_heat": 2.9}], "heat_capacity_weighted_anharmonic_linewidth_percent_of_frequency": 4.7, "cubic_forces_at_classical_thermal_displacements_percent_of_harmonic": 22, "four_phonon_percent_of_heat_carrying_phonons_scattering": 8, "tunnelling_percent_of_conductivity": 32}, "structure": {"cell": {"a": 11.798, "b": 9.639, "c": 8.462}, "sites": [["Ba", "4c", 0.0205, 0.25, 0.0981], ["Ba", "8d", 0.1797, 0.0177, 0.5838], ["Fe", "4c", 0.4056, 0.25, 0.8082], ["S", "4c", 0.2229, 0.25, 0.8599], ["S", "4c", 0.2597, 0.25, 0.3216], ["S", "4c", 0.5019, 0.25, 0.0272], ["S", "8d", 0.0538, 0.5543, 0.1907]], "relaxed_in": "r²SCAN+rVV10", "starting_structure": "a calculated one from the Materials Project"}, "ground_state": {"method": "r²SCAN+rVV10", "program": "dft", "energy_above_hull_meV_per_atom": 16, "magnetic_order": "ferromagnetic"}, "notes_on_the_results": {"notes": ["In r²SCAN+rVV10 the crystal has no gap, or one of under 0.1 eV. Heat that electrons carry, which is most of a good metal's, is left out, and so is their scattering of phonons. In our test, InAs, InSb and black phosphorus, whose calculated gaps are under 0.1 eV, came within 13% of their measured conductivities. Cu, TiC and θ-TaN came within 15% of the lattice's part in published calculations that have that scattering, but W was 4 times as high. Al was about 2 to 3.5 times as high as published even without it. TiN, HfN, TaC and NbC, which were checked for their high values, were 4 to 9 times as high as published lattice parts.", "The conductivity would be 7% higher without four-phonon scattering, and unchanged in the relaxation-time approximation.", "Our own correction for the longest sound waves, which phono3py's mesh samples poorly, gives 12% of the conductivity.", "Tunnelling isn't calculated again for the mean values without four-phonon scattering, with one isotope of each element and in grains, but is held at 0.20 W/(m K).", "By the fitted force constants, the lowest optical mode at Γ is 42 cm⁻¹, moving the atoms mostly along c, with 83% of its kinetic energy on Ba (80% on Ba2) and 15% on S; and the lowest mode of the waves that double the cell, at q = (1/2, 0, 0), is 22 cm⁻¹, moving the atoms mostly along c, with 68% of its kinetic energy on Ba (50% on Ba2 and 18% on Ba1) and 25% on S. Under 40 cm⁻¹ the fit can be off by tens of cm⁻¹, and can hide a weak instability. But a separate calculation by frozen waves gave 10 cm⁻¹ for the lowest mode of the waves that double the cell. So at least one of the two calculations is off there, and the conductivity may be too.", "At 300 K its phonons are strongly damped. Heat then also shifts their frequencies, which is left out, and can change the value by a third or more.", "The fitted force constants give no imaginary phonon.", "Its harmonic spectrum, by frozen waves, leaves it unsettled whether any mode is imaginary. The lowest came out at 10i cm⁻¹ at q = (0, 0, 1/3).", "The remaining notes are on the crystal's structure and ground state.", "Learned potentials relaxed some other structures of this formula and put them higher, and DFT didn't calculate them, so one may still be lower.", "The ground state's Fermi level lies about 0.5 eV below a gap of about 0.6 eV, with 4 holes between them for every 36 atoms."]}, "run_times": {"this_property": ["Drawing of randomly displaced supercells: 3 s on 4 vCPUs (AMD EPYC).", "r²SCAN+rVV10 single point, 39 runs (spin-polarised): from 1.7 min (108 atoms, 2×2×2 k-mesh) to 7.3 min (180 atoms, 2×2×2 k-mesh) on 16 vCPUs (AMD EPYC), summing to 2.6 h.", "r²SCAN+rVV10 single point, 5 runs (180 atoms, spin-polarised): from 3.0 min (2×2×2 k-mesh) to 5.2 min (12 k-points) on 32 vCPUs (AMD EPYC), summing to 20 min.", "phono3py and FourPhonon, phonon Boltzmann transport with three-phonon scattering and randomly sampled four-phonon processes, after a fit of force constants to given forces (36 atoms, 125 three-phonon q-points): 5.9 min on 16 vCPUs (AMD EPYC).", "Together these used 53 vCPU-hours."]}}